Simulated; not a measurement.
{"formula": "Ba3In2Si2", "space_group": "Immm", "property": "Bader charges", "method": {"name": "r²SCAN, with Bader's analysis of the density", "program": "our DFT code", "known_error": "In our tests on over 100 crystals, our DFT code's and VASP's mean charges of an element differed by 0.01 e in the median, and by about 0.3 e at most, in perchlorates, where our DFT code's match a calculation with all the electrons."}, "notes": ["A Bader charge is not an oxidation state: in a salt it's usually smaller, and in an alloy it also counts how the atoms share the space.", "Our own script averages the atoms' charges, and gives any maximum of the density on a bond between two like atoms of a non-metal or metalloid to those atoms.", "Electrons between the atoms, as in an electride, count as an atom's unless the density has a maximum there."], "values": {"mean_charges_e": {"Ba": 1.2, "In": -0.45, "Si": -1.34}, "mean_basin_volumes_Å3": {"Ba": 31.7, "In": 32.0, "Si": 39.6}}, "structure": {"cell": {"a": 4.471, "b": 5.164, "c": 20.664}, "sites": [["Ba", "2a", 0, 0, 0], ["Ba", "4j", 0.5, 0, 0.1861], ["In", "4i", 0, 0, 0.4319], ["Si", "4j", 0.5, 0, 0.3595]], "relaxed_in": "r²SCAN", "starting_structure": "a calculated one from the Open Quantum Materials Database"}, "ground_state": {"method": "r²SCAN", "program": "our DFT code", "energy_above_hull_meV_per_atom": 61, "magnetic_order": "none"}, "run_times": {"this_property": ["Our DFT code, r²SCAN single point with Bader charges (7 atoms, 400 k-points): 32 s on 4 vCPUs (Intel Xeon)."]}}